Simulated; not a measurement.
{"formula": "Dy2ZnS4", "space_group": "Pnma", "property": "point defect", "of": {"defect": "Zr on Dy's site", "site": ["Dy", "4a", 0, 0, 0]}, "method": {"name": "r²SCAN supercell at one k-point, searched from several starting structures in PBEsol, corrected for its size, and set against HSE06's band edges", "program": "VASP 6.6.1, with our DFT code for the band edges and the permittivity, and pydefect 0.10.1 for the correction"}, "notes": ["Aligned by the mean electrostatic potential, HSE06's valence-band top lies 0.38 eV below r²SCAN's, and its conduction-band bottom 0.19 eV above r²SCAN's, whose gap is 2.75 eV with the supercell's settings. The 4f electrons of Dy are held in the core, so any band edge, level or trapping that they would bring is left out. Unless it is said below, a deep level stays put while those edges move, so its depth changes by that edge's shift.", "Where Zr has a partly filled d or f shell, its levels are less sure, since r²SCAN misplaces such a shell.", "Each charge's spin was chosen at a k-point that splits degenerate levels, and in PBEsol unless another came close there, so a higher one may be the true one. Only the nearest neighbours are listed, so longer bonds may be left out. HSE06 often makes so wide a gap too narrow, by a few tenths of an eV or, in the widest, by over 2 eV, so levels may lie further from one edge or both than is given, and one just inside the true gap may be missed. The edges' error also passes into the formation energies of charged states, and of those with a shallow or localised carrier.", "The remaining notes are on the crystal's structure and ground state.", "Dy is calculated as trivalent, with its 4f electrons held in the core, so their moment and levels are left out. Its PAW file is pslibrary's, regenerated with an added f projector that was set by agreement with VASP.", "The gap in r²SCAN is usually too narrow, but the 4f levels that are left out, above all Pr's and Tb's, can really lie inside a wide gap, and make the real one narrower still."], "caution": "Some of these results are doubtful; see the notes after them.", "values": {"host_band_gap_eV": 3.32, "stable_charges": [1, 0, -1], "transition_levels": [{"charges": "+1/0", "above_valence_band_eV": 2.4, "below_conduction_band_eV": 0.92}, {"charges": "0/-1", "above_valence_band_eV": 3.13, "below_conduction_band_eV": 0.19}], "formation_energy_with_fermi_level_at_valence_band_top_eV": {"+1": -1.77, "0": 0.63, "-1": 3.76, "-2": 7.44}, "formation_energy_with_fermi_level_in_mid_gap_eV": -0.11, "growth_for_these_energies": {"favours_the_defect": "most", "chemical_potentials_from_elements_at_0_K_eV": {"Zr": -1.72, "Dy": -3.08}, "in_equilibrium_with": ["the phases into which the crystal would decompose, in its place", "solid Dy₂S₃ (structure by analogy)", "solid Zr₂S₃ (structure by analogy)"]}, "unpaired_electrons_outside_4f_shells": {"+1": 0, "0": 1, "-1": 2}, "capture_of_a_carrier": {"charge_before": 0, "captures": "hole", "zero_phonon_line_eV": 2.4, "relaxation_energy_eV": 0.4, "mean_phonon_energy_meV": 36, "huang_rhys_factor": 11.2, "classical_barrier_to_nonradiative_capture_eV": 2.46, "emission_peak_if_radiative_eV": 2.0, "emission_width_at_300_K_eV": 0.37}}, "structure": {"cell": {"a": 13.49, "b": 7.879, "c": 6.301}, "sites": [["Dy", "4a", 0, 0, 0], ["Dy", "4c", 0.2336, 0.25, 0.4939], ["Zn", "4c", 0.4081, 0.25, 0.911], ["S", "4c", 0.069, 0.25, 0.7419], ["S", "4c", 0.4098, 0.25, 0.2731], ["S", "8d", 0.1681, 0.5154, 0.2454]], "relaxed_in": "r²SCAN", "starting_structure": "a calculated one from the Materials Project"}, "ground_state": {"method": "r²SCAN", "program": "our DFT code", "energy_above_hull_meV_per_atom": 19, "magnetic_order_without_4f_moments": "none"}, "notes_on_the_results": {"notes": ["Charges from +1 to −3 were calculated, in a supercell of 56 atoms whose images lie 10.1 Å apart. There, at one mean-value k-point, away from Γ, VASP relaxed 19 defect structures with PBEsol, and then, with r²SCAN, the best at each charge that the defect held. A relaxation stops, often at its first step in the second functional, once it is predicted to gain under 4 meV more in the first or 8 meV in the second, and that gain is counted. One that runs out of steps may have up to 50 meV left. The size correction (after Kumagai and Oba) uses a static permittivity of 12.2 to 14.8 by axis. Of two sites it is on the one that is lowest at a charge of +1, by 0.34 eV in PBEsol. Its other charges were started only there, and on another site its levels may differ.", "At a charge of +1, it has 6 S at 2.58 to 2.61 Å, where Dy had 6 S at 2.72 to 2.75 Å. At a charge of 0, with one unpaired electron and 76% of the atoms' spin on one Zr, it has 6 S at 2.65 Å, where Dy had 6 S at 2.72 to 2.75 Å. At a charge of −1, with two unpaired electrons and 68% of the atoms' spin on one Zr, it has 6 S at 2.68 to 2.71 Å, where Dy had 6 S at 2.72 to 2.75 Å.", "These energies put the crystal 19 meV per atom above its competing phases of other formulas, which is within the functional's error, so it is taken as level with them, which narrows the chemical potentials' range or fixes them.", "At a charge of 0 the defect can capture a hole from the valence-band top, which frees 2.40 eV. The atoms then move, by 1.7 amu^½ Å in mass-weighted distance, and give 0.40 eV to phonons, so the emission peaks at 2.00 eV. Of that relaxation, 0.19 eV is the correction for the cell's size, mostly for the ions' polarisation beyond it. The motion and its forces are only those within the cell. By the forces that set off that motion, the phonons' mean energy is 36 meV, and so the Huang–Rhys factor is 11. That makes the band 0.28 eV wide at half its height in the cold, and 0.37 eV at 300 K. The two states' parabolas cross 2.5 eV up, which is the classical barrier to capture without light. Any error in HSE06's gap passes into these energies. Stiff modes rule the phonons' mean energy, so the Huang–Rhys factor is a lower bound. This isn't the light of a transition within Zr's own d or f shells, which wasn't calculated. In our tests in GaN, this method's emission peaks were 0.15 to 0.9 eV too low.", "With the Fermi level at the valence-band top, the formation energy is 11.76 eV at a charge of −3. By these runs that charge is never stable, and in a larger cell the defect may not keep it.", "With the Fermi level less than 1.77 eV above the valence-band top its energy is below zero, so it would form until it had pushed the Fermi level back.", "The remaining notes are on the crystal's structure and ground state.", "Learned potentials relaxed some other structures of this formula and put them higher, and DFT didn't calculate them, so one may still be lower."], "on_the_method": {"known_error": "Twenty donors' levels were 0.15 eV from measured ones on average, but the seven deeper than 0.1 eV were 0.4 off and the worst 1.4; formation energies were 0.5 eV off for Schottky and Frenkel pairs, nearly all in halides, and a like calculation of neutral oxygen vacancies was 0.8 eV off."}}, "run_times": {"this_property": ["Our DFT code, r²SCAN single point (28 atoms, 18 k-points): 33 s on 4 vCPUs (Intel Xeon).", "Our DFT code, HSE06 single point (28 atoms, 18 k-points): 2.7 min on 32 vCPUs (Intel Xeon).", "Our DFT code, r²SCAN single point with band energies (28 atoms, 32 k-points, bands at 4 k-points): 10 s on 16 vCPUs (AMD EPYC).", "Our DFT code, r²SCAN DFPT Γ-point phonons, permittivity and Born charges with their ground state (28 atoms, 24 k-points, 192-point k-mesh for the field's response in a reduced basis): 13 min on 16 vCPUs (AMD EPYC).", "pydefect, finite-size charge corrections, 23 runs: 2 to 4 s each on 4 vCPUs, summing to 68 s.", "Its runs, timed or not, include those on the perfect crystal, and any on an element, but not those behind its hull of competing phases."]}}